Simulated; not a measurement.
{"formula": "SrP3", "space_group": "C2/m", "property": "surface energy and work function", "of": {"face": "(0 0 1)", "termination": "Sr, with 3 P at 0.91 Å beneath it as cut"}, "method": {"name": "r²SCAN on a slab", "program": "dft", "known_error": "In our r²SCAN tests, work functions were 0.2 eV too low on average and up to 0.7 (37 faces of 16 crystals), and five elements' mean surface energies within 21% of measurement; compounds' are untested."}, "notes": ["The surface stress is rough: in our test on one face of a metal, it went from 0.8 to 1.9 N/m with the mesh and the thickness.", "The cut breaks 17.8 Sr–P (3.25 to 3.31 Å) bonds per nm², for the two new faces together.", "The slab is bare and stoichiometric. A learned potential (PET-OMat) chose its cut and starting positions, from which r²SCAN relaxed it. A reconstruction may have been missed, and no other thickness was tried.", "The remaining notes are on the crystal's structure and ground state.", "The measured crystal that matches it was made under high pressure, and may be only metastable at normal pressure."], "caution": "Some of these results are doubtful; see the notes after them.", "values": {"surface_energy_J_per_m2": 0.49, "work_function_eV": null, "tensile_surface_stress_averaged_over_directions_N_per_m": -0.4, "outer_atoms_move_out_from_slab_middle_A": {"Sr": -0.31}}, "structure": {"cell": {"a": 9.199, "b": 7.343, "c": 5.747, "beta": 113.31}, "sites": [["Sr", "4i", 0.1624, 0, 0.3546], ["P", "4i", 0.4874, 0, 0.1884], ["P", "8j", 0.1406, 0.2463, 0.8215]], "relaxed_in": "r²SCAN", "starting_structure": "a measured one from the Crystallography Open Database", "slab": {"atoms": 24, "thickness_A": 15.8, "surface_cell": {"a": 5.89, "b": 5.89, "gamma": 102.8}}}, "ground_state": {"method": "r²SCAN", "program": "dft", "energy_above_hull_meV_per_atom": 0, "magnetic_order": "none"}, "notes_on_the_results": {"notes": ["The crystal has next to no gap, but the slab has one of 0.28 eV, and its Fermi level is taken at the middle of that. So its levels are unreliable, and aren't given as values.", "The remaining notes are on the crystal's structure and ground state.", "The ground state's bands, in r²SCAN, touch or overlap only slightly, and that functional can close a real gap."]}, "run_times": {"this_property": ["The learned potential PET-OMat, first guess at the structure, which DFT may not use (8 atoms): 15 s on 4 vCPUs (AMD EPYC).", "The learned potential PET-OMat, screening and relaxations of candidate slabs, 3 runs (at most 128 atoms): from 46 s (1 face) to 3.5 min (12 faces) on 16 vCPUs (AMD EPYC), summing to 5.2 min.", "r²SCAN relaxation in a fixed cell, 3 runs (24 atoms, cell with vacuum): from 25 s (49 k-points, 6 steps) to 57 s (49 k-points, 7 steps) on 16 vCPUs (AMD EPYC), summing to 1.8 min.", "r²SCAN single point, 6 runs: from 13 s (8 atoms, 1,300 k-points) to 41 s (24 atoms, 100 k-points, cell with vacuum) on 16 vCPUs (AMD EPYC), summing to 2.3 min.", "r²SCAN single point with band energies, 2 runs (24 atoms, 100 k-points, cell with vacuum): 35 s (bands at 24 k-points) and 55 s (bands at 38 k-points) on 16 vCPUs (AMD EPYC).", "Together these used 2.9 vCPU-hours.", "These runs were for 3 cuts of its faces together."]}}